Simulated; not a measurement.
{"material": "amorphous Ti₀.₈Be₀.₂O₁.₈ on 4H-SiC", "family": "amorphous insulators on GaN and silicon carbide", "design": {"channel": "4H-SiC", "host": "Ti", "guest": "Be", "share": 0.2, "nitrogen": 0}, "what": "band alignment of amorphous Ti₀.₈Be₀.₂O₁.₈ on 4H-SiC(0001)", "method": "The line-up is the mean of 9 stacks in r²SCAN, and the insulator's edges are the median of 6 vibrating cells in dielectric-dependent PBE0. All were quenched with the learned potential PET-MAD. The channel's edges are HSE06's, with spin–orbit coupling. The code is our DFT code, but for the channel's lattice and spin–orbit shift and the permittivity, which are VASP's. The interfaces are abrupt, with no interlayer. A stack has a gap if r²SCAN gives it over 0.3 eV at its one k-point. The others are averaged in, and the barriers are unsound if they are the majority. VASP is version 6.6.1, in our patched build r9 for the channel, and our patched build r10 for the permittivity. Stacks and cells of the glass are tested by their structures, with limits of our own, and those that fail are left out of the means. A stack fails if no chain of bonds leads through its insulator, if it holds a molecule of N₂, or if it partly crystallised. A cell of the glass fails for either of the last two reasons, and also counts as partly crystallised if neighbouring cations' bond-order vectors q₆ overlap by over 0.5 on average. One with a bond between two anions is also run in r²SCAN on 2×2×2 k-points, and fails unless it has a gap of at least 0.5 eV there. Any that fail several tests are counted under only one. The method's own check against measurements was made without these tests. In 1 of the 6 cells of the glass that count, the conduction edge passes over a different number of empty levels in the snapshot than at rest, so its shift with the vibrations is partly a change of level. PET-MAD gives forces in two ways, as the gradient of its energy and by a quicker direct prediction, which needn't agree with it. The glass alone was quenched with the gradient. The stacks, and the glasses in the method's own check against measurements, were quenched with the direct forces. On average, the middles of the stacks' films are 91% as dense as the glass. The optical permittivity is from r²SCAN in VASP.", "check_against_measurements": {"summary": "Barriers for holes were compared with 18 photoemission values from three groups, mostly of simple oxides on GaN. A change of insulator within one group's values was 0.63 eV off, against 1.03 eV for predicting no change, but among the metal oxides alone it was hardly better than predicting no change. Barriers for electrons failed the same check (1.6 eV off, no better than no change), and oxynitrides, the interface's own dipole and the other properties are unchecked.", "properties": {"barrier for holes": {"bar": "missed, with an error in a change of 0.63 eV, where 0.5 was allowed and predicting no change gives 1.03", "least_change_taken_as_resolved": "0.65 eV"}}, "failed": {"barrier for electrons": "an error in a change of 1.63 eV, against a bar of 0.50 and 1.60 for predicting no change"}}, "known_limit": "Against 12 measured cases on GaN and SiC, ten of this method's conduction edges were within about 0.8 eV, as often high as low. MgO's was about 3 eV too low, and that of an oxide of Al and Ti 1.5 eV too high. So a change in the barrier for electrons between insulators was no better than predicting none.", "caveats": ["By our own rule, a cell is partly crystallised if its cations' strongest Bragg peak is over half a perfect crystal's. Glassy ones have 0.15 to 0.4 of it, and some lie between.", "The hybrid's gaps of these glasses can miss those of real films by about 2 eV either way. Silica's is 9.9 eV against a measured 8.9 (Afanas'ev and Stesmans, 2000), and MgO's barriers on GaN are 2.3 eV for holes and 0.1 for electrons, against a measured 1.2 and 2.8 (Supardan and colleagues, 2019)."], "percent_of_stacks_with_a_gap": 100.0, "channel_gap_ev": 3.137, "values": {"electron_barrier_ev": -0.369, "hole_barrier_ev": 1.906, "insulator_gap_ev": 4.674, "density_g_cm3": 3.215, "optical_permittivity": 4.432}, "standard_errors_of_sampling": {"electron_barrier_ev": 0.091, "hole_barrier_ev": 0.111, "insulator_gap_ev": 0.138, "density_g_cm3": 0.064, "optical_permittivity": 0.111}, "tests_of_the_structures": {"stacks": {"calculated": 10, "passed": 9, "partly_crystallised": 1}, "cells_of_the_glass": {"calculated": 6, "passed": 6}}, "definitions": "The barrier for holes is the channel's valence edge less the insulator's, and that for electrons is the insulator's conduction edge less the channel's. By our own rule, the glass's valence edge passes over one filled level for every 20 anions, which in oxides usually puts it 0.2 to 0.7 eV under the highest, and with nitrogen can put it further. Its conduction edge passes over up to as many empty levels that are spread over fewer than ten atoms.", "run_times": ["r²SCAN and HSE06 on the channel's crystal in our DFT code (8 atoms): 8 s on 16 vCPUs (Intel Xeon).", "melt and quench of the insulator on the channel with PET-MAD, 10 runs (278 atoms): 843 to 2,107 s each on 16 vCPUs (AMD EPYC, Intel Xeon).", "r²SCAN relaxation of the stack in our DFT code, 10 runs (374 atoms): 206 to 611 s each on 16 vCPUs (AMD EPYC, Intel Xeon).", "melt, quench and vibrations of the glass with PET-MAD, on its energy's gradient, 6 runs (112 atoms): 4,321 to 5,025 s each on 4 vCPUs (AMD EPYC).", "r²SCAN relaxation of the glass in our DFT code, 6 runs (112 atoms): 173 to 954 s each on 16 vCPUs (AMD EPYC, Intel Xeon).", "levels of the glass in our DFT code, once with HSE06 and twice with dielectric-dependent PBE0, 6 runs (112 atoms): 265 to 549 s each on 16 vCPUs (AMD EPYC)."]}